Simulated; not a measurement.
{"formula": "SrCa2Ga2", "space_group": "P4/mbm", "property": "relaxed structure and formation energy", "method": {"name": "r²SCAN", "program": "dft", "known_error": "On alloys and other crystals with few anions or none in our tests, it missed measured formation enthalpies by 0.05 eV per atom and volumes by 1.5% on average. Its competing phases and elements may have used any of our builds. Put on one zero, their energies agreed within 0.13 meV per atom in nine of ten, but about one magnetic run in fifty ended in another state."}, "notes": ["A learned potential took the relaxation's first steps, and DFT finished it. No distortion of lower symmetry was looked for, except any that an order of spins or orbitals brings, so the crystal may be unstable against one.", "The hull is built from a list of measured and predicted phases of these elements, in the same method. Most of those were relaxed by a learned potential and then loosely by DFT, which in a few left the potential's cell as it was.", "The states at the Fermi level are averaged over about 0.1 eV.", "The formation energy is relative to fcc Sr (ferromagnetic in r²SCAN, unlike the real metal; the moments lower that metal by about 8 meV per Sr atom), fcc Ca and α-Ga.", "Our list of phases has no other structure of this formula, so none was compared."], "values": {"formation_energy_eV_per_atom": -0.366, "energy_above_hull_meV_per_atom": 82, "cohesive_energy_eV_per_atom": 2.69, "band_gap_eV": 0.0, "states_at_fermi_level_per_eV_per_atom": 0.6, "unenhanced_sommerfeld_coefficient_mJ_per_K2_per_mol_of_atoms": 1.41, "density_g_per_cm3": 3.4, "volume_Å3_per_atom": 30.01, "magnetic_order": "none", "dimensions_of_bonding": 3, "is_polar": false, "nearest_neighbours_Å": {"Ga–Ga": 2.61, "Ca–Ga": 3.24, "Sr–Ga": 3.38}, "neighbours": {"Sr": "4 Ga at 3.38 Å, 8 Ca at 3.77 Å and 2 Sr at 4.31 Å", "Ca": "6 Ga (4 at 3.24 and 2 at 3.34 Å) and 4 Sr at 3.77 Å", "Ga": "1 Ga at 2.61 Å, 6 Ca (4 at 3.24 and 2 at 3.34 Å) and 2 Sr at 3.38 Å"}, "lowest_mixture_of_other_formulas": [{"formula": "Sr8Ga7", "space_group": "P2_13", "share_of_atoms": 0.375, "formation_energy_eV_per_atom": -0.481, "structure_is_from": "the Materials Project"}, {"formula": "Ca28Ga11", "space_group": "Imm2", "share_of_atoms": 0.361, "formation_energy_eV_per_atom": -0.362, "structure_is_from": "the Materials Project"}, {"formula": "Ca8Ga7", "space_group": "P2_13", "share_of_atoms": 0.264, "formation_energy_eV_per_atom": -0.519, "structure_is_by_analogy": true}], "energy_above_that_mixture_meV_per_atom": 82}, "structure": {"cell": {"a": 8.348, "c": 4.306}, "sites": [["Sr", "2a", 0, 0, 0], ["Ca", "4h", 0.1728, 0.6728, 0.5], ["Ga", "4g", 0.3893, 0.8893, 0]], "relaxed_in": "r²SCAN", "before_relaxation": {"source": "a calculated one from the Alexandria database", "space_group": "P4/mbm", "cell": {"a": 8.472, "c": 4.213}, "sites": [["Sr", "2a", 0, 0, 0], ["Ca", "4h", 0.1716, 0.6716, 0.5], ["Ga", "4g", 0.3852, 0.8852, 0]]}}, "notes_on_the_results": {"notes": ["No moments survive from a start with parallel spins."]}, "run_times": {"relaxation_and_ground_state": ["The learned potential PET-MAD, first guess at the structure, which DFT may not use (10 atoms): 15 s on 4 vCPUs (AMD EPYC).", "r²SCAN single point, 4 runs (10 atoms): from 17 s (108 k-points, spin-polarised, light settings) to 24 s (108 k-points, light settings) on 4 vCPUs (Intel Xeon), summing to 79 s.", "r²SCAN relaxation (10 atoms, 126 k-points, 8 steps): 11 s on 16 vCPUs (AMD EPYC).", "r²SCAN single point with band energies (10 atoms, 160 k-points, bands at 103 k-points): 16 s on 16 vCPUs (Intel Xeon).", "Together these used 13 vCPU-minutes."]}}